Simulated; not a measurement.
{"formula": "CsLiAmO3", "space_group": "Cmcm", "property": "plasma frequency and Fermi velocity", "method": {"name": "r²SCAN", "program": "The DFT code and BoltzTraP2 26.3.1", "known_error": "In our tests on 28 metals, its plasma frequencies missed the measured ones by 13% in the median and were mostly too high, most of all in the magnets Fe and FeSn, at 1.7 and 2.6 times the measured."}, "notes": ["BoltzTraP2 interpolated the bands from 490 irreducible k-points. The sums over the Fermi surface are at 300 K, without spin–orbit coupling. The plasma frequency is Drude's, unscreened. All electrons are taken to have one mean free path λ, which isn't calculated. Correlations that make electrons heavier are left out.", "In reality an actinide's 5f bands are much changed by spin–orbit coupling and by correlation, which are left out, so these figures are only a rough guide wherever those bands reach the Fermi level.", "These are the figures of the magnetic order that is given, and can change much with that order.", "The remaining notes are on the crystal's structure and ground state.", "Nearly all the compounds of Am from which the hull is built are copies of like elements' compounds, so a missing competing phase is likelier than usual.", "A partly filled 5f shell has several states in r²SCAN, and a calculation can end in one that is up to 0.1 eV per atom above the lowest, with another gap and another ranking of the magnetic orders. In our tests against measurement, r²SCAN bound trivalent americium too weakly, by about 0.8 eV for each Am atom, and tetravalent by 0.4. So it can make americium divalent where it really isn't.", "r²SCAN can give a metal moments that are too large, or that the real one lacks, and can choose the wrong order."], "caution": "Some of these results are doubtful; see the notes after them.", "structure": {"cell": {"a": 3.553, "b": 12.985, "c": 8.91}, "sites": [["Cs", "4c", 0, 0.2661, 0.25], ["Li", "4c", 0, 0.5426, 0.25], ["Am", "4a", 0, 0, 0], ["O", "4c", 0, 0.9718, 0.25], ["O", "8f", 0, 0.4006, 0.5509]], "relaxed_in": "r²SCAN", "starting_structure": "a guess, made by putting other elements into another crystal's structure, with its cell estimated from like compounds, by learned potentials and a fit to DFT's volumes"}, "values": {"plasma_frequency_eV": 1.98, "rms_fermi_velocity_1e5_m_per_s": 2.89, "resistivity_times_mean_free_path_1e-16_ohm_m2": 43.2, "lowest_plasma_frequency_eV": 0.15, "highest_plasma_frequency_eV": 2.88, "resistivity_times_mean_free_path_along_best_axis_1e-16_ohm_m2": 21.7, "resistivity_times_mean_free_path_along_worst_axis_1e-16_ohm_m2": null, "spin_polarisation_of_current_percent": 100}, "ground_state": {"method": "r²SCAN", "program": "dft", "energy_above_hull_meV_per_atom": 0, "magnetic_order": "ferromagnetic", "kind_of_order_is_decided_in_this_method": false}, "notes_on_the_results": {"notes": ["The plasma frequency is 2.88 eV along c, 1.87 along a and 0.15 along b, with a root mean square of 1.98.", "The resistivity times λ is 21.7 × 10⁻¹⁶ Ω m² along c, 43.3 along a and 2400 along b, with a harmonic mean of 43.2. A product of over 999 isn't given as a value, since it is only rough, and the k-mesh's noise can make it far too low.", "The mean plasma frequency is 1.98 eV for the majority spin and 0.00 eV for the minority spin, which add in squares. In these sums the two spins have 0.31 and 0.00 states per eV and atom. With one relaxation time, the current's spin polarisation is 100%, in favour of the majority spin.", "A plasma frequency under 0.2 eV may be mostly the k-mesh's noise.", "The remaining notes are on the crystal's structure and ground state.", "The ground state's moments on americium are the spins alone, without the orbital moments that spin–orbit coupling brings. The real moments on americium, and their order, may be quite different, or they may vanish.", "The magnetic order is undecided, since the lowest states are too close to rank with confidence.", "r²SCAN puts the filled 5f levels of americium too high and the empty ones too low, which can close a gap, and then makes its magnetic order unreliable. Such salts are usually insulators, so the real crystal may well have a gap."]}, "run_times": {"this_property": ["r²SCAN single point with band energies, 5 runs (12 atoms, 480 k-points, spin-polarised): from 60 s (bands at 88 k-points) to 2.4 min (bands at 490 k-points) on 16 vCPUs (Intel Xeon), summing to 7.9 min.", "BoltzTraP2, band interpolation and Boltzmann transport, 3 runs (12 atoms, 4 bands): from 2 s (88 irreducible k-points) to 4 s (195 irreducible k-points) on 4 vCPUs, summing to 9 s.", "Together these used 2.1 vCPU-hours."]}}